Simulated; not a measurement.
{"formula": "Ba2Mg3F10", "space_group": "C2/m", "property": "point defect", "of": {"defect": "Sc on Mg's site", "site": ["Mg", "4i", 0.4262, 0, 0.5456]}, "method": {"name": "r²SCAN supercell at one k-point, searched from several starting structures in PBEsol, corrected for its size, and set against HSE06's band edges", "program": "VASP 6.6.1, with our DFT code for the band edges and the permittivity, and pydefect 0.10.1 for the correction", "known_error": "Twenty donors' levels were 0.15 eV from measured ones on average, but the seven deeper than 0.1 eV were 0.4 off and the worst 1.4; formation energies were 0.5 eV off for Schottky and Frenkel pairs, nearly all in halides, and a like calculation of neutral oxygen vacancies was 0.8 eV off."}, "notes": ["Only the nearest neighbours are listed, so longer bonds may be left out.", "The remaining notes are on the crystal's structure and ground state.", "The gap of a halide in r²SCAN is typically 25 to 35% too narrow, by our tests."], "caution": "Some of these results are doubtful; see the notes after them.", "structure": {"cell": {"a": 18.487, "b": 5.931, "c": 7.783, "beta": 112}, "sites": [["Ba", "4i", 0.1143, 0, 0.7203], ["Ba", "4i", 0.2172, 0, 0.3154], ["Mg", "4g", 0, 0.2465, 0], ["Mg", "4i", 0.3227, 0, 0.984], ["Mg", "4i", 0.4262, 0, 0.5456], ["F", "4e", 0.25, 0.25, 0], ["F", "4h", 0, 0.2805, 0.5], ["F", "4i", 0.0168, 0, 0.1801], ["F", "4i", 0.2634, 0, 0.7195], ["F", "4i", 0.3664, 0, 0.2566], ["F", "4i", 0.4781, 0, 0.8179], ["F", "8j", 0.1107, 0.2473, 0.0263], ["F", "8j", 0.148, 0.262, 0.4736]], "relaxed_in": "r²SCAN", "starting_structure": "a calculated one from the Materials Project"}, "values": {"stable_charges": null, "transition_levels": null, "formation_energy_with_fermi_level_at_valence_band_top_eV": null, "formation_energy_with_fermi_level_in_mid_gap_eV": null}, "ground_state": {"method": "r²SCAN", "program": "our DFT code", "energy_above_hull_meV_per_atom": 0, "magnetic_order": "none"}, "notes_on_the_results": {"notes": ["Charges from +1 to −3 were calculated, in a supercell of 60 atoms whose images lie 9.7 Å apart. There, at one mean-value k-point, away from Γ, VASP relaxed 24 defect structures with PBEsol, and then, with r²SCAN, the best at each charge that the defect held. A relaxation stops, often at its first step in the second functional, once it is predicted to gain under 4 meV more in the first or 8 meV in the second, and that gain is counted. One that runs out of steps may have up to 50 meV left. The size correction (after Kumagai and Oba) uses a static permittivity of 8.7 to 11.4 by axis. Of three sites it is on the one that is lowest at a charge of +1, by 0.05 and 0.18 eV in PBEsol. Its other charges were started only there, and on another site its levels may differ.", "The band edges are HSE06's, by our DFT code, 9.5 eV apart. Aligned by the mean electrostatic potential, HSE06's valence-band top lies 1.08 eV below r²SCAN's, and its conduction-band bottom 0.26 eV above r²SCAN's, whose gap is 8.15 eV with the supercell's settings. Unless it is said below, a deep level stays put while those edges move, so its depth changes by that edge's shift.", "The defect's levels aren't settled, since at a charge of −3 the whole cell rearranged. Started from the same rearrangement, the perfect supercell gains nothing that matters in PBEsol, so the rearrangement is the defect's own, and reaches too far for this cell.", "The study goes on without counting those runs of the defect, so none of the numbers below is settled. As the Fermi level rises through the gap, the defect's charge goes from +1 to 0, then −2. (+1/0) lies 7.94 eV above the valence-band top and 1.54 eV below the conduction-band bottom. (0/−2) lies 9.18 eV above the valence-band top and 0.31 eV below the conduction-band bottom. It takes more than one electron at once, but there the charge −1 lies 0.03 eV higher, so near that a negative U isn't shown. A missing state could only deepen the donor level.", "At a charge of +1, it has 6 F at 1.97 to 2.10 Å, where Mg had 6 F at 1.93 to 2.10 Å. At a charge of 0, with one unpaired electron and 90% of the atoms' spin on one Sc, it has 6 F at 2.07 to 2.17 Å, where Mg had 6 F at 1.93 to 2.10 Å. At a charge of −2, with one unpaired electron and 88% of the atoms' spin on one Sc, it has 6 F at 2.10 to 2.48 Å, where Mg had 6 F at 1.93 to 2.10 Å, and lies 0.4 Å off the site, and one F atom has moved 2.2 Å off its site.", "Formation energy, not settled: −1.63 eV with the Fermi level in mid-gap (−6.38 eV at the valence-band top and 0.95 eV at the conduction-band bottom), under the conditions of growth that favour the defect most, with chemical potentials, counted from the elements at 0 K, of −0.14 eV for Sc and 0.00 eV for Mg, in equilibrium with elemental Mg, solid Ba₂Mg₇F₁₈ (structure by analogy) and solid Ba₃Sc₂F₁₂ (structure by analogy). Where the energy is below zero, the defect would form until it had moved the Fermi level.", "At a charge of 0 the defect can capture a hole from the valence-band top, which frees 7.94 eV. Its luminescence isn't settled, since its levels aren't, so these numbers are only for information. The atoms then move, by 3.8 amu^½ Å in mass-weighted distance, and give 1.71 eV to phonons, so the emission peaks at 6.24 eV. Of that relaxation, 0.70 eV is the correction for the cell's size, mostly for the ions' polarisation beyond it. The motion and its forces are only those within the cell. By the forces that set off that motion, the phonons' mean energy is 51 meV, and so the Huang–Rhys factor is 33. That makes the band 0.69 eV wide at half its height in the cold, and 0.80 eV at 300 K. The two states' parabolas cross 5.7 eV up, which is the classical barrier to capture without light. Any error in HSE06's gap passes into these energies.", "At a charge of −3 at least one starting structure didn't settle, or rearranged the whole cell, and is left out. Where Sc has a partly filled d or f shell, its levels are less sure, since r²SCAN misplaces such a shell.", "These further numbers aren't settled. Another state at a charge of −3 isn't counted, since the whole cell rearranged. If it is counted, then by r²SCAN's own states, at +1, 0, −1, −2 and −3, the uncounted state at a charge of −3 misses being stable by 0.05 eV."]}, "run_times": {"this_property": ["Our DFT code, r²SCAN single point (30 atoms, 24 k-points): 8 s on 16 vCPUs (Intel Xeon).", "Our DFT code, HSE06 single point with band energies (30 atoms, 16 k-points, bands at 1 k-point): 2.1 min on 16 vCPUs (AMD EPYC).", "Our DFT code, r²SCAN single point with band energies (30 atoms, 48 k-points, bands at 4 k-points): 13 s on 16 vCPUs (AMD EPYC).", "Our DFT code, r²SCAN DFPT Γ-point phonons, permittivity and Born charges with their ground state (30 atoms, 24 k-points, further k-points of its own for the field's response): 5 s on one H100 GPU.", "pydefect, finite-size charge corrections, 30 runs: 2 to 4 s each on 4 vCPUs, summing to 74 s.", "Its runs, timed or not, include those on the perfect crystal, and any on an element, but not those behind its hull of competing phases."]}}